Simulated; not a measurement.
{"formula": "Ba5Pt2AlO11", "space_group": "Pnma", "property": "relaxed structure and formation energy", "method": {"name": "r²SCAN", "program": "our DFT code", "known_error": "On oxides and halides in our tests, it missed measured formation enthalpies by 0.07 eV per atom and volumes by 1% on average. Its competing phases and elements may have used any of our builds. Put on one zero, their energies agreed within 0.13 meV per atom in nine of ten, but about one magnetic run in fifty ended in another state."}, "notes": ["A learned potential took the relaxation's first steps, and DFT finished it. No distortion of lower symmetry was looked for, except any that an order of spins or orbitals brings, so the crystal may be unstable against one.", "The values with spin–orbit coupling rest on a further run, with no atom moved and the spins started along c. All the others leave it out. In our tests on six compounds, our DFT code and VASP differed by 0.01 eV per atom on average in the coupling's effect on the formation energy.", "The hull is built from a list of measured and predicted phases of these elements, in the same method. Most of those were relaxed by a learned potential and then loosely by DFT, which in a few left the potential's cell as it was.", "In our tests the cohesive energies of 22 transition metals missed by 0.4 eV per atom on average, and a compound carries its elements' errors in proportion.", "The states at the Fermi level are averaged over about 0.1 eV.", "A label such as Ba1 counts that element's sites, in the structure's order.", "The formation energy is relative to bcc Ba, fcc Pt, fcc Al and O₂ molecules.", "Our list of phases has no other structure of this formula, so none was compared.", "Without a U, r²SCAN can turn an insulating oxide or halide with moments into a metal.", "r²SCAN can give a metal moments that are too large, or that the real one lacks, and can choose the wrong order."], "caution": "Some of these results are doubtful; see the notes after them.", "values": {"formation_energy_eV_per_atom": -2.316, "energy_above_hull_meV_per_atom": 0, "cohesive_energy_eV_per_atom": 5.28, "band_gap_eV": 0.0, "states_at_fermi_level_per_eV_per_atom": 0.35, "unenhanced_sommerfeld_coefficient_mJ_per_K2_per_mol_of_atoms": 0.83, "density_g_per_cm3": 7.0, "volume_Å3_per_atom": 15.97, "magnetic_order": "ferromagnetic", "kind_of_order_is_decided_in_this_method": false, "net_moment_μB_per_formula_unit": 1.0, "formation_energy_with_spin_orbit_eV_per_atom": -2.332, "band_gap_with_spin_orbit_eV": 0.0, "states_at_fermi_level_with_spin_orbit_per_eV_per_atom": 0.34, "dimensions_of_bonding": 3, "is_polar": false, "nearest_neighbours_Å": {"Al–O": 1.73, "Pt–O": 1.95, "Ba–O": 2.52}, "neighbours": {"Ba1": "11 O at 2.76 to 3.08 Å", "Ba2": "11 O (10 at 2.82 to 3.16 and 1 at 3.66 Å), 1 Al at 3.43 Å and 4 Pt (2 at 3.49, 1 at 3.57 and 1 at 3.62 Å)", "Ba3": "9 O at 2.52 to 3.16 Å", "Ba4": "9 O (8 at 2.55 to 3.13 and 1 at 3.65 Å), 1 Pt at 3.39 Å and 2 Al at 3.61 Å", "Ba5": "9 O at 2.64 to 2.89 Å", "Pt1 and Pt2": "6 O at 1.95 to 2.09 Å [PtO₆ octahedron, angles 78 to 96°]", "Al": "4 O (1 at 1.73, 1 at 1.74 and 2 at 1.76 Å) [AlO₄ tetrahedron]", "O1": "1 Pt at 1.97 Å and 5 Ba (4 at 2.79 to 2.89 and 1 at 3.65 Å)", "O2": "1 Al at 1.74 Å and 4 Ba (1 at 2.52, 1 at 2.69 and 2 at 3.13 Å)", "O3": "1 Al at 1.73 Å and 5 Ba (4 at 2.55 to 2.89 and 1 at 3.66 Å)", "O4 and O7": "1 Pt at 1.95 to 1.98 Å and 5 Ba at 2.62 to 3.16 Å", "O5 and O6": "2 Pt at 2.01 to 2.09 Å (84° apart) and 4 Ba at 2.76 to 2.95 Å", "O8": "1 Al at 1.76 Å, 1 Pt at 2.01 Å (Al–O–Pt 168°) and 4 Ba at 2.79 to 3.10 Å"}, "shortest_distances_of_other_pairs_Å": {"Pt–Pt": 2.75, "Ba–Al": 3.29, "Ba–Pt": 3.37, "Ba–Ba": 3.72, "Pt–Al": 3.75}, "lowest_mixture_of_other_formulas": [{"formula": "Ba5Pt2O9", "space_group": "P321", "share_of_atoms": 0.561, "formation_energy_eV_per_atom": -2.183, "structure_is_from": "the Materials Project"}, {"formula": "BaAl2O4", "space_group": "P6_3", "share_of_atoms": 0.184, "formation_energy_eV_per_atom": -3.326, "structure_is_from": "the Materials Project"}, {"formula": "BaPtO3", "space_group": "P6_3cm", "share_of_atoms": 0.175, "formation_energy_eV_per_atom": -1.738, "structure_is_by_analogy": true}, {"formula": "BaO2", "space_group": "I4/mmm", "share_of_atoms": 0.079, "formation_energy_eV_per_atom": -2.087, "structure_is_from": "the Materials Project"}], "energy_above_that_mixture_meV_per_atom": -8}, "structure": {"cell": {"a": 18.922, "b": 5.764, "c": 11.131}, "sites": [["Ba", "4c", 0.0281, 0.25, 0.1034], ["Ba", "4c", 0.0693, 0.25, 0.4748], ["Ba", "4c", 0.2471, 0.25, 0.8806], ["Ba", "4c", 0.326, 0.25, 0.5524], ["Ba", "4c", 0.3621, 0.25, 0.1957], ["Pt", "4c", 0.067, 0.25, 0.7952], ["Pt", "4c", 0.4323, 0.25, 0.7979], ["Al", "4c", 0.1906, 0.25, 0.2458], ["O", "4c", 0.1512, 0.25, 0.6904], ["O", "4c", 0.2302, 0.25, 0.1048], ["O", "4c", 0.251, 0.25, 0.3626], ["O", "4c", 0.4056, 0.25, 0.9702], ["O", "4c", 0.4701, 0.25, 0.6239], ["O", "8d", 0.0123, 0.0231, 0.6827], ["O", "8d", 0.102, 0.0143, 0.9057], ["O", "8d", 0.1386, 0.5012, 0.2587]], "relaxed_in": "r²SCAN", "before_relaxation": {"source": "a guess, made by putting other elements into another crystal's structure, and relaxing or resizing it with learned potentials", "space_group": "Pnma", "cell": {"a": 18.973, "b": 5.777, "c": 11.177}, "sites": [["Ba", "4c", 0.0265, 0.25, 0.1029], ["Ba", "4c", 0.0695, 0.25, 0.4772], ["Ba", "4c", 0.2439, 0.25, 0.8776], ["Ba", "4c", 0.3259, 0.25, 0.5477], ["Ba", "4c", 0.3623, 0.25, 0.1934], ["Pt", "4c", 0.0659, 0.25, 0.7934], ["Pt", "4c", 0.4315, 0.25, 0.7949], ["Al", "4c", 0.1903, 0.25, 0.2433], ["O", "4c", 0.151, 0.25, 0.6891], ["O", "4c", 0.2298, 0.25, 0.1027], ["O", "4c", 0.2496, 0.25, 0.3611], ["O", "4c", 0.4051, 0.25, 0.9663], ["O", "4c", 0.4701, 0.25, 0.6217], ["O", "8d", 0.0103, 0.0237, 0.6819], ["O", "8d", 0.1029, 0.0123, 0.9005], ["O", "8d", 0.139, 0.503, 0.2544]]}}, "notes_on_the_results": {"notes": ["Through its 9 to 11 O, each Ba shares faces with 7 to 8 Ba, 1 to 5 Pt and 0 to 1 Al, edges with 1 to 3 Ba and 0 to 2 Al, and corners with 4 to 10 Ba, 0 to 4 Pt and 0 to 1 Al. Through its 6 O, Pt1 shares faces with 7 Ba and 1 Pt, and corners with 6 Ba. Through its 6 O, Pt2 shares faces with 7 Ba and 1 Pt, and corners with 4 Ba and 2 Al. Through its 4 O, Al shares a face with 1 Ba, edges with 6 Ba, and corners with 2 Ba and 2 Pt.", "The relaxed crystal is itself among the listed phases, one built by analogy with a form of Ba₅AlIr₂O₁₁.", "The magnetic order is undecided, since the lowest states are too close to rank with confidence.", "Its Fermi level lies about 0.1 eV below a gap of about 2.4 eV, with 4 holes between them for every 76 atoms.", "Spin–orbit coupling takes its largest spin moment from 0.24 to 0.07 μB."]}, "run_times": {"relaxation_and_ground_state": ["The learned potential PET-MAD, first guess at the structure, which DFT may not use (76 atoms): 21 s on 4 vCPUs (AMD EPYC).", "Our DFT code, r²SCAN single point, 13 runs: from 34 s (76 atoms, 16 k-points, spin-polarised, light settings) to 4.4 min (152 atoms, 8 k-points, spin-polarised, light settings) on 16 vCPUs (Intel Xeon), summing to 21 min.", "Our DFT code, r²SCAN relaxation (76 atoms, 36 k-points, spin-polarised, 7 steps): 5.7 min on 16 vCPUs (Intel Xeon).", "Our DFT code, r²SCAN single point with band energies, 2 runs (76 atoms, 72 k-points, spin-polarised): 1.8 min (bands at 16 k-points) and 7.2 min (bands at 72 k-points) on 16 vCPUs.", "Our DFT code, r²SCAN single point with density of states (76 atoms, 20 k-points, 160-point k-mesh for the density of states, spin-polarised): 5.1 min on 16 vCPUs (Intel Xeon).", "Our DFT code, r²SCAN+SOC single point with density of states (76 atoms, 20 k-points, 160-point k-mesh for the density of states): 1.7 h on 16 vCPUs (AMD EPYC).", "Together these used 38 vCPU-hours."]}}